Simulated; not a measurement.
{"formula": "Sc4Mg3Co2", "space_group": "P2/m", "property": "orbital make-up of the electronic states", "method": {"name": "r²SCAN, with Löwdin's projections of the states", "program": "our DFT code", "known_error": "In our tests on 61 crystals, our DFT code and VASP agreed within 0.05 eV on a centre and 1 point on a share nine times in ten, but another choice of orbitals often changes a share by 10 to 60% of itself, and typically moves a centre by 0.1 eV, or by 0.3 for an early metal's d and 0.7 for a metal's p."}, "notes": ["Our DFT code projects the states on free atoms' orbitals, made orthogonal by Löwdin's method, and our own script averages over energy, so counts and shares are approximate.", "A shell's centre is the mean energy of the middle 80% of its filled states, over all its element's atoms, and its marks are the means around their 10% and 90% points. Its count includes its share of the bonds, so a formally empty shell has one too.", "Energies are from the Fermi level, and states are counted down to −12 eV, or −17 for Sc 3d. A shell may have gaps between its marks, so its centre is a mean and needn't be a level. Weight in a distant band can pull a mark far out, and the centre too.", "Densities of states are of both spins, and are converged to about 5%, except beside narrow peaks and in dips. Those at the Fermi level are averaged over about 0.1 eV, so beside a steep edge they take in its tail.", "The rest of the states lies in shells that aren't named, such as most elements' outer s, or in no orbital, as between the atoms. Most metals' empty p shells aren't projected on, so their neighbours' counts and shares take in part of that weight.", "The d shell of Sc is wide enough to take in part of the neighbours' states, so its weight in the filled states and at the Fermi level can be too high.", "The remaining notes are on the crystal's structure and ground state.", "r²SCAN puts the magnetic metals Cr, Fe and Co too low in energy beside many of their compounds, so one that has been made can seem unstable, most of all where that element is among its competing phases.", "r²SCAN can give a metal moments that are too large, or that the real one lacks, and can choose the wrong order."], "caution": "The crystal's structure or ground state is in some doubt; see the notes after the results.", "structure": {"cell": {"a": 7.363, "b": 3.364, "c": 7.918, "beta": 109.78}, "sites": [["Sc", "2m", 0.0983, 0, 0.7203], ["Sc", "2m", 0.3971, 0, 0.1699], ["Mg", "1b", 0, 0.5, 0], ["Mg", "2n", 0.2917, 0.5, 0.4935], ["Co", "2n", 0.3475, 0.5, 0.8904]], "relaxed_in": "r²SCAN", "starting_structure": "a calculated one, made by putting other elements into a structure from the Materials Project or the Crystallography Open Database and relaxing it with the learned potential PET-OMat"}, "values": {"filled_shells": {"Sc 3d": {"electrons_per_atom": 2.0, "centre_eV": -1.4, "lower_mark_eV": -3.1, "upper_mark_eV": -0.2}, "Co 3d": {"electrons_per_atom": 7.9, "centre_eV": -2.05, "lower_mark_eV": -3.3, "upper_mark_eV": -0.9}}, "states_at_the_fermi_level_per_eV_per_atom": 0.74, "mean_states_per_eV_per_atom_in_ranges_from_the_fermi_level": {"−1.5 to 0 eV": 0.84, "−0.3 to 0 eV": 0.83, "0 to 0.3 eV": 0.71, "0 to 1.5 eV": 0.8}, "shares_at_the_fermi_level_percent": {"Sc 3d": 59, "Co 3d": 9, "the rest": 32}, "states_at_the_fermi_level_per_eV_per_atom_of_its_element": {"Sc 3d": 0.97, "Co 3d": 0.3}}, "ground_state": {"method": "r²SCAN", "program": "our DFT code", "energy_above_hull_meV_per_atom": 85, "magnetic_order": "antiferromagnetic", "kind_of_order_is_decided_in_this_method": false}, "notes_on_the_results": {"notes": ["Within 1.5 eV of the Fermi level the density of states, per eV and atom and averaged over about 0.1 eV, is highest (1.07) at the lower end of that range. Within 1.5 eV of the Fermi level it is lowest (0.64) at −0.70 eV.", "The remaining notes are on the crystal's structure and ground state.", "The magnetic order is undecided, since the lowest states are too close to rank with confidence."]}, "run_times": {"this_property": ["Our DFT code, r²SCAN single point with density of states (18 atoms, 165 k-points, 900-point k-mesh for the density of states, spin-polarised): 2.1 min on 16 vCPUs (AMD EPYC)."]}}